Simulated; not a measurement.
{"fragment": "SiHOH", "formula": "SiH2O", "face": "W(110)", "about": "Part of a network of reactions for the thermal atomic layer deposition of W on itself. The slab was cut from the crystal at rev-vdW-DF2's lattice (a = 3.172 Å), and is 6.7 Å thick, with its lowest 50% of atoms held. In rev-vdW-DF2's tests of this slab with Cl, CO and an adatom, a finer k-mesh than the energies' moved an energy of adsorption by up to 0.04 eV (2.1%), a wider cell (where the site was the same) by 0.010 eV (0.5%), and more held layers by 0.02 eV (0.8%), where the percentages are of those energies' mean size.", "method": "Plane-wave PAW DFT. rev-vdW-DF2 made the structures and vibrations, from starts that learned potentials proposed, and r²SCAN+rVV10, optB88-vdW and RPBE are single points on those structures. optB88-vdW is close kin to rev-vdW-DF2, so their agreement shows little, and RPBE has no dispersion, so it binds large fragments too weakly. A star marks what is adsorbed. Each fragment is alone in its cell on a clean face, where a film that grows is crowded and rough. Energies are electronic, with no zero-point energy unless they say so. The slab is W64, with its lowest 32 atoms held, in a cell of 1.14 nm² by 25 Å, with a dipole correction. Its k-mesh is 3×3 for structures and 3×3 for energies, which are extrapolated from a Gaussian smearing of 0.2 eV. Each energy had a search for lower electronic states. rev-vdW-DF2's also tested for a magnet, and the other methods have spin only where it found one. Free molecules and solids were relaxed in rev-vdW-DF2 too, in cells and meshes of their own, and each method has one cutoff for them and the slab. Atoms count as bonded within 1.22 times the sum of their covalent radii plus 0.1 Å, and hollows of different stacking aren't told apart. Wavenumbers are with the slab held still, so by the reduced mass the stretch of a bond to one of its atoms is too low, by up to about half where that atom is much the lighter.", "search": "The learned potential PET-MAD relaxed 40 starts, which were made by docking it at random sites. It then tried 16 changes to the lowest. Another learned potential relaxed 96 more starts. DFT relaxed 2 of the proposed structures.", "known_errors": ["Against 9 binding energies of H, O and small molecules on Ru, Rh and Ir, derived from measurements, the mean absolute error was 0.33 eV (29% of the mean size) in rev-vdW-DF2, 0.49 (43%) in r²SCAN+rVV10, 0.33 (29%) in optB88-vdW and 0.29 (25%) in RPBE. In rev-vdW-DF2, all of them were too strong. RPBE's error is mostly that of NH₃ and two alkanes, which it binds too weakly or not at all. In rev-vdW-DF2, 7 differences between them of over 0.2 eV (0.61 on average) were 25% off, and 100% had the right sign. So rev-vdW-DF2 missed our pass mark (0.2 eV and 25%, with differences under 50% off and 85% right in sign). Trends between faces are barely tested. No measured case had a halogen, a precursor or a large ligand, or was on Mo or a compound.", "A random 75 early fragments were searched again, about three times as hard and from another seed. In rev-vdW-DF2 that found a state over 0.1 eV lower (3% of a mean formation energy) in 6 of them, by at most 0.8 eV. The larger ones among them had had about 50 to 65 starts on PET-MAD, where later ones have 112."], "first_starts_that_became_something_else_on_PET-MAD": {"SiOH* + H*": 5, "OH* + SiH*": 2}, "formation_energy_eV": {"reaction": "H2O(g) + SiH4(g) → SiHOH* + 2 H2(g)", "rev-vdW-DF2": -2.76, "r²SCAN+rVV10": -3.12, "optB88-vdW": -2.64, "RPBE": -2.22, "range": "0.90 eV, 34% of their mean size (0.48 eV without RPBE)", "signs": "agree"}, "in_rev-vdW-DF2": {"bonded": "Si to 4 W; H to 1 W", "bonds_to_the_slab_Å": {"Si3–W(s)": [2.46, 2.47, 2.88, 2.88], "H4–W(s)": [1.83]}, "own_bonds_Å": {"O1–H2": 0.97, "O1–Si3": 1.65, "Si3–H4": 1.73}, "bader_charge_e": -0.37, "bader_charges_e": {"O1": -1.37, "H2": 0.58, "Si3": 0.94, "H4": -0.51}, "work_function_eV": {"clean": 5.02, "with_it": 4.82}, "d_band_centre_of_the_bonded_atoms_when_clean_eV": 0.0, "largest_move_of_a_slab_atom_Å": 0.07, "wavenumbers_cm-1": "45 132 143 253 285 297 329 804 885 1027 1617 3708", "poses_and_their_eV_above_it_on_the_structures_mesh": [["Si to 4 W; H to 1 W", 0.0], ["Si to 4 W; H to 1 W", 0.11]], "structure_Å": "O1 0.00 0.00 3.52; H2 0.51 0.71 3.94; Si3 0.00 0.01 1.87; H4 -0.99 -1.41 1.87; W(s) -0.96 -1.35 0.04; W(s) -1.83 1.30 0.05; W(s) 1.83 -1.29 0.05; W(s) 0.94 1.33 0.02"}, "run_times": ["a search for a fragment's poses with the learned potential PET-MAD (68 atoms): 96 s on 16 vCPUs (AMD EPYC).", "relaxations with a learned potential, and not DFT (68 atoms): 9 s on one shared H100.", "rev-vdW-DF2 relaxation of a slab, 3 runs (64 to 68 atoms): 78 to 219 s each on 16 vCPUs (Intel Xeon).", "rev-vdW-DF2 single point on a slab, with a search for lower electronic states, 3 runs (64 to 68 atoms): 122 to 334 s each on 16 vCPUs (AMD EPYC, Intel Xeon).", "r²SCAN+rVV10 single point on a slab, with a search for lower electronic states, 2 runs (64 to 68 atoms): 137 to 151 s each on 16 vCPUs (AMD EPYC).", "optB88-vdW single point on a slab, with a search for lower electronic states, 2 runs (64 to 68 atoms): 45 to 87 s each on 16 vCPUs (AMD EPYC, Intel Xeon).", "RPBE single point on a slab, with a search for lower electronic states, 2 runs (64 to 68 atoms): 29 to 41 s each on 16 vCPUs (AMD EPYC).", "rev-vdW-DF2 force constants of an adsorbate by finite differences in the DFT code (68 atoms): 1,376 s on 16 vCPUs (Intel Xeon)."]}